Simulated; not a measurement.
{"formula": "Ca2Al", "space_group": "Pnma", "property": "electric field gradients and quadrupole couplings", "method": {"name": "r²SCAN", "program": "dft", "known_error": "In our tests on 74 crystals, 83 quadrupole couplings of various elements lay typically 10% from the measured ones, and within 25% four times in five, though small ones can be far off."}, "notes": ["The gradients are for atoms at rest. Vzz is the tensor's principal value of largest size. A coupling is the size of eQVzz/h, for the isotope's tabulated quadrupole moment Q (Stone, IAEA, INDC(NDS)-0833, 2021). A site's number counts its element's sites in the structure's order."], "caution": "Some of these results are doubtful; see the notes after them.", "values": {"sites": {"Ca1": {"Vzz_1e21_V_per_m2": 1.15, "asymmetry": 0.14, "isotope": "43Ca", "quadrupole_coupling_size_MHz": 1.14, "highest_NQR_line_MHz": 0.243}, "Ca2": {"Vzz_1e21_V_per_m2": 1.21, "asymmetry": 0.27, "isotope": "43Ca", "quadrupole_coupling_size_MHz": 1.2, "highest_NQR_line_MHz": 0.254}, "Al": {"Vzz_1e21_V_per_m2": 2.18, "asymmetry": 0.68, "Vzz_axis": "at 88° to its shortest bond (to Ca)", "isotope": "27Al", "quadrupole_coupling_size_MHz": 7.73, "highest_NQR_line_MHz": 2.16}}}, "structure": {"cell": {"a": 7.115, "b": 5.275, "c": 9.786}, "sites": [["Ca", "4c", 0.0343, 0.25, 0.2004], ["Ca", "4c", 0.1741, 0.25, 0.5667], ["Al", "4c", 0.2232, 0.25, 0.889]], "relaxed_in": "r²SCAN", "starting_structure": "a calculated one from the Alexandria database"}, "ground_state": {"method": "r²SCAN", "program": "dft", "energy_above_hull_meV_per_atom": 36, "magnetic_order": "none"}, "notes_on_the_results": {"notes": ["By Löwdin's projections, Al's p orbital along the axis of Vzz holds 0.82 electrons, and the two across it 1.01 each on average. These counts move charge from anions to cations, so they compare only between sites with like neighbours, and to about 0.03 electron. In our tests an imbalance of under 0.2 electron followed the gradient poorly.", "At Ca1 and Ca2, a coarser mesh of k-points may change the gradient by up to a quarter, or by 0.04 × 10²¹ V/m² where it is small."]}, "run_times": {"this_property": ["r²SCAN single point with electric field gradients, 2 runs (12 atoms): 6 s (240 k-points) and 9 s (540 k-points) on 16 vCPUs (AMD EPYC).", "r²SCAN single point (12 atoms, 240 k-points): 9 s on 16 vCPUs (AMD EPYC).", "Together these used 6.4 vCPU-minutes."]}}